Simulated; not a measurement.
{"formula": "CaBi2O4", "space_group": "C2/m", "property": "point defect", "of": {"defect": "interstitial Bi"}, "method": {"name": "HSE06 supercell at one k-point, with the atoms held where r²SCAN left them after a search in PBEsol, and corrected for its size", "program": "VASP 6.6.1, with our DFT code for the band gap and the permittivities, and pydefect 0.10.1 for the correction"}, "notes": ["Charges from +3 to −3 were calculated, in a supercell of 56 atoms whose images lie 9.7 Å apart. There, at one mean-value k-point, away from Γ, VASP relaxed 23 defect structures with PBEsol, and then, with r²SCAN, the best at each charge that the defect held. A relaxation stops, often at its first step in the second functional, once it is predicted to gain under 4 meV more in the first or 8 meV in the second, and that gain is counted. One that runs out of steps may have up to 50 meV left. The size correction (after Kumagai and Oba) uses a static permittivity of 7 to 43 by axis.", "Each charge's spin was chosen at a k-point that splits degenerate levels, and in PBEsol unless another came close there, so a higher one may be the true one. Only its likeliest places were calculated, so a lower one may have been missed. Only the nearest neighbours are listed, so longer bonds may be left out."], "caution": "Some of these results are doubtful; see the notes after them.", "values": {"host_band_gap_eV": 2.91, "stable_charges": [3, -1, -2, -3], "further_charges_may_be_stable": true, "transition_levels": [{"charges": "+3/-1", "above_valence_band_eV": 2.57, "below_conduction_band_eV": 0.35}, {"charges": "-1/-2", "above_valence_band_eV": 2.71, "below_conduction_band_eV": 0.2}, {"charges": "-2/-3", "above_valence_band_eV": 2.81, "below_conduction_band_eV": 0.1}]}, "structure": {"cell": {"a": 11.241, "b": 3.519, "c": 6.653, "beta": 112.82}, "sites": [["Ca", "2a", 0, 0, 0], ["Bi", "4i", 0.2131, 0, 0.7294], ["O", "4i", 0.1831, 0, 0.3236], ["O", "4i", 0.368, 0, 0.0434]], "relaxed_in": "r²SCAN", "starting_structure": "a calculated one from the Alexandria database"}, "ground_state": {"method": "r²SCAN", "program": "our DFT code", "energy_above_hull_meV_per_atom": 27, "magnetic_order": "none"}, "notes_on_the_results": {"notes": ["VASP then ran HSE06 on seven of the defect's structures and on the perfect cell, with the atoms held. Those are the states that were stable in r²SCAN or might become so, and the hybrid hasn't tested any other charge. The valence-band top is the perfect cell's highest level, moved by r²SCAN's step from its k-point to the true top, and the gap of 2.9 eV is HSE06's by our DFT code. These values leave out spin–orbit coupling, which narrows the ground state's gap by 0.07 eV.", "As the Fermi level rises through the gap, the defect's charge goes from +3 to −1, then −2, then −3. (+3/−1) lies 2.57 eV above the valence-band top and 0.35 eV below the conduction-band bottom. It takes more than one electron at once (negative U), and there the charge +2 lies 0.21 eV higher by a hydrogen-like estimate, +1 lies 0.12 eV higher and 0 lies 0.30 eV higher. (−1/−2) lies 2.71 eV above the valence-band top and 0.20 eV below the conduction-band bottom. (−2/−3) lies 2.81 eV above the valence-band top and 0.10 eV below the conduction-band bottom.", "Counting from the valence-band top, the study from r²SCAN's energies, in the same gap, has (+3/−1) at 2.51 eV; (−1/−2) at 2.64 eV; (−2/−3) at 2.80 eV.", "At a charge of +3, it has 3 O at 2.13 Å. At a charge of −1, it has 2 O at 2.59 to 2.62 Å and 4 Bi at 3.04 Å. At a charge of −2, with one unpaired electron and 61% of the atoms' spin on one Bi, it has 6 O at 2.82 to 3.34 Å and 4 Bi at 3.03 Å. At a charge of −3, it has 8 O at 2.91 to 3.46 Å and 4 Bi at 3.00 Å.", "At a charge of +3 at least one starting structure didn't settle, or rearranged the whole cell, and is left out. That near the conduction-band bottom, and at so high a charge, (−1/−2) and (−2/−3) may not lie in the gap at all, given the error of the correction for the cell's size. The search stops at a charge of +3, though the defect has more electrons to lose. So a level may be missing where the Fermi level is low.", "The charge −2 is stable by only 0.05 eV, which is within this method's error, so it may not be stable at all. In such a compound of Bi, HSE06's gap may be too wide as well as too narrow, and the levels' depths err with it.", "The remaining notes are on the crystal's structure and ground state.", "The crystal lies 27 meV per atom above another structure of this formula, one from the Materials Project in space group C2/c.", "Without spin–orbit coupling, a wide gap in r²SCAN of an oxide of Bi is typically within about 10% of the measured edge of absorption."], "on_the_method": {"known_error": "This sort of defect wasn't checked systematically, but donors' levels deeper than 0.1 eV were 0.3 eV from measured ones on average, and anion vacancies' 0.5 eV."}}, "run_times": {"this_property": ["Our DFT code, r²SCAN single point (7 atoms, 80 k-points): 6 s on 4 vCPUs (AMD EPYC).", "Our DFT code, HSE06 single point with band energies (7 atoms, 80 k-points, bands at 2 k-points): 36 s on 16 vCPUs (AMD EPYC).", "Our DFT code, r²SCAN single point with band energies (7 atoms, 225 k-points, bands at 4 k-points): 9 s on 4 vCPUs (AMD EPYC).", "Our DFT code, r²SCAN DFPT Γ-point phonons, permittivity and Born charges with their ground state (7 atoms, 120 k-points, further k-points of its own for the field's response): 20 s on 16 vCPUs (AMD EPYC).", "pydefect, finite-size charge corrections, 34 runs: 2 to 3 s each on 4 vCPUs, summing to 80 s.", "Its runs, timed or not, include those on the perfect crystal, and the semilocal search for the defect's structures."]}}